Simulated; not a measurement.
{"formula": "CdMnIn2Cl6", "space_group": "R-3", "property": "Bader charges", "method": {"name": "r²SCAN+U+rVV10 (U = 1.7 eV on Mn), with Bader's analysis of the density", "program": "our DFT code", "known_error": "In our tests on over 100 crystals, our DFT code's and VASP's mean charges of an element differed by 0.01 e in the median, and by about 0.3 e at most, in perchlorates, where our DFT code's match a calculation with all the electrons."}, "notes": ["A Bader charge is not an oxidation state: in a salt it's usually smaller, and in an alloy it also counts how the atoms share the space.", "Our own script averages the atoms' charges, and gives any maximum of the density on a bond between two like atoms of a non-metal or metalloid to those atoms.", "The remaining notes are on the crystal's structure and ground state.", "In our tests on five chlorides and bromides, the gap in r²SCAN with a U was up to 1.5 eV too narrow.", "r²SCAN+U+rVV10 can choose the wrong magnetic order, or give one to a crystal that really has none."], "values": {"mean_charges_e": {"Cd": 1.24, "Mn": 1.47, "In": 0.83, "Cl": -0.73}, "mean_basin_volumes_Å3": {"Cd": 15.3, "Mn": 11.0, "In": 30.1, "Cl": 28.4}}, "structure": {"cell": {"a": 7.2, "c": 17.179}, "sites": [["Cd", "3a", 0, 0, 0], ["Mn", "3b", 0, 0, 0.5], ["In", "6c", 0, 0, 0.2538], ["Cl", "18f", 0.0083, 0.4437, 0.2496]], "relaxed_in": "r²SCAN+U+rVV10 (U = 1.7 eV on Mn)", "starting_structure": "a calculated one from the Alexandria database"}, "ground_state": {"method": "r²SCAN+U+rVV10", "program": "our DFT code", "energy_above_hull_meV_per_atom": 31, "magnetic_order": "antiferromagnetic"}, "run_times": {"this_property": ["Our DFT code, r²SCAN+U+rVV10 single point with Bader charges (20 atoms, 108 k-points, spin-polarised): 71 s on 16 vCPUs (Intel Xeon)."]}}